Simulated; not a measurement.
{"film": "amorphous In–Ga–Zn oxide (In:Ga:Zn = 2:3:1)", "defect": "one H in an oxygen vacancy", "method": "Plane-wave PAW DFT in VASP 6.6.1, with the potentials In_d, Ga_d_GW, Zn, O and H, at 450 eV, in a periodic amorphous cell of about 72 metal atoms, made self-consistent at the one k-point (¼, ¼, ¼). Each run begins with a rough one in PBEsol, which in a charged cell gives a BRMIX warning, as it starts from neutral atoms. Every run is a single point at a structure that r²SCAN relaxed in our DFT code, in a cell that a learned potential had quenched. A defect's structure is a minimum from a search about one site. It needn't be the lowest there, nor its charge the stable one. The cell has one defect for about 100 O, and a uniform background cancels any charge. Its O are matched to the perfect film's by the least movement, which also names any vacant site, and a distance from the defect is from the nearest of that site and its H. r²SCAN and LAK are meta-GGAs, and HSE06 is a screened hybrid. A hyperfine coupling, as ESR or ENDOR sees it, is between the cell's one unpaired electron and a nucleus, with the atoms at rest, scalar relativity and no spin–orbit coupling. It has an isotropic (Fermi contact) part and a dipolar one, and its principal values include both. The core's polarisation is included for O, and left out for the metals. The nuclear g-factors are 5.586 for ¹H, −0.758 for ¹⁷O, 1.231 for ¹¹⁵In, 1.344 for ⁶⁹Ga and 0.350 for ⁶⁷Zn, from PySCF's table. An atom's spin is that within its own sphere, so the atoms' spins add up to less than one, and H's small sphere holds only about 37% of a neutral H atom's. The spread is the share of the atoms over which the spin lies, by the participation ratio of their spins' sizes. The pattern's standard deviation is that in field of all the ESR lines together, resolved splittings included, from the couplings of all the cell's In, Ga and H, taken as those isotopes, over all directions, at a g of 2 and in a much greater field. It isn't one line's width, and where one nucleus gives most of it, ESR may see separate lines. In, Ga and Zn count as bonded to O within 2.65, 2.35 and 2.5 Å, and to H within 2.45, 2.2 and 2.25, and H to O within 1.3.", "film's_making": "The film is modelled by 8 cubic, periodic and stoichiometric cells of 174 atoms, with no surface and no hydrogen of their own. A learned potential cooled each from a melt, at 10 K/ps from 1,900 to 700 K, at no pressure. r²SCAN relaxed the cells to zero pressure, though a cube keeps a shear stress of about 1 GPa, and aged them: it put a vacancy (neutral, and +2) or a proton at each O, or a hydride beside each metal atom, relaxed, undid that and relaxed again, and kept any form that was over 0.04 eV lower with no O–O or metal–metal bond. A wider search can still find lower ones. A sputtered or ALD film isn't made so, and its structure may differ.", "known_errors": "Such a form is almost never the stable one, and many sites have none. Of about 2,100, 99% lay over the mean of the two neighbouring charges in HSE06, and a neutral H atom by 1.7 to 3.2 eV. In eight small radicals in r²SCAN, each element's largest principal values were on average within 3% of those of PySCF with all electrons. In another, whose spin lies in a p orbital of O, r²SCAN's isotropic part there was 50% too large, and HSE06's 4%. At a Zn with spin in its d shell, the core's term that is left out can exceed the isotropic coupling. In six defects' cells in r²SCAN, four k-points moved the largest isotropic coupling by at most 3%, though in three the gap closed, so a larger cell, which wasn't tried, might not hold the electron so. LAK's and HSE06's values are at r²SCAN's structure, and would differ at their own. No second code has repeated a film.", "lab_check": "Against the largest principal values at ten nuclei, of interstitial Zn in ZnSe, H in CaF₂, muonium in MgO and the radicals ZnH, GaO and InO, HSE06's median miss was 5%, with eight within 30%, which passes our bars of 15% and three quarters. r²SCAN's was 5%, and LAK's 6%. But the only Ga and In among them, in GaO and InO, were 46 and 68% too small in HSE06, 30 and 44% in r²SCAN, and 10 and 12% in LAK. We found no measured coupling of a vacancy, or in a film.", "series": "Hyperfine couplings: single H atoms in oxygen vacancies in amorphous In–Ga–Zn oxide (In:Ga:Zn = 2:3:1)", "cell": {"name": "cell 3, site 127", "atoms_with_no_defect": "In24 Ga36 Zn12 O102", "side_Å": 12.95, "film's_density_g/cm³": 5.81}, "charge": "0", "hydrogen_is": "H on metal", "metals_about_the_vacant_site_in_the_perfect_film": "InGa2Zn", "atoms_within_4_Å_of_the_defect_or_described_below,_by_their_numbers_in_this_cell,_xyz_in_Å": "the vacant site: 0.04 0.07 0.41; H 173: 0.00 0.00 0.00; Ga 44: -1.54 0.02 -0.50; In 4: 1.48 -1.23 -1.01; Ga 37: 0.17 1.99 1.52; O 126: -0.36 0.84 2.81; O 92: -1.14 2.39 0.27; O 86: 0.31 -2.76 -0.11; O 158: -2.67 0.34 0.99; O 87: 0.04 -1.03 -2.61; O 153: 2.65 0.55 -1.01; Zn 67: -0.69 -1.05 3.00; O 171: -1.89 1.10 -1.98; O 143: -2.45 -1.55 -0.79; O 75: 1.94 2.48 1.16; O 74: 0.87 -2.12 2.77; O 166: 0.61 2.38 -2.33; Ga 50: -0.90 2.91 -1.53; O 103: 2.74 -2.02 0.56; Ga 29: 3.34 1.37 0.57; Ga 24: 1.37 -3.26 1.33; In 2: -0.13 0.76 -3.65; In 6: -1.43 -3.41 -0.96; In 12: -3.43 -1.75 1.14; O 119: -2.21 -2.17 2.81; Ga 46: -3.39 2.04 0.87; Zn 62: 4.05 -0.96 1.64; In 10: -6.41 -1.63 -1.30; In 15: 4.73 0.33 4.45; O 121: 5.02 2.29 0.60", "about_this_form": ["This form is a separate and much higher structure, and not the next lower charge's form with one electron fewer.", "In r²SCAN this form's highest filled level lies over the conduction edge or within 0.3 eV of it, so in a larger cell the band may take its electrons."], "electrons": "one more than O²⁻, OH⁻, H⁻ and H₂ need", "spin's_spread": {"r²SCAN": 0.049, "LAK": 0.042, "HSE06": 0.035}, "atom_with_the_most_spin_in_its_sphere": {"r²SCAN": "Ga 29", "LAK": "Ga 29", "HSE06": "Ga 29"}, "nuclei,_which_are_any_H_and_the_atoms_with_the_most_spin_or_contact_density": [{"nucleus": "¹H of atom 173", "neighbours_(and_how_many_O_each_metal_has)": "Ga at 1.62 Å (3 O), In at 2.17 Å (5 O); nearest O at 2.66 and 2.78 Å", "spin_in_s,_p_and_d": {"r²SCAN": "0.002 0.000 0.000", "LAK": "0.001 0.000 0.000", "HSE06": "0.001 0.000 0.000"}, "isotropic_coupling_MHz": {"r²SCAN": 6.4, "LAK": 5.5, "HSE06": 4.5}, "principal_values_MHz": {"r²SCAN": [5.2, 5.4, 8.7], "LAK": [4.2, 4.3, 7.9], "HSE06": [3.1, 3.2, 7.1]}}, {"nucleus": "⁶⁹Ga of atom 29", "neighbours": "O at 1.88, 1.91 and 1.91 Å; nearest metal Zn at 2.66 Å", "from_the_defect_Å": 3.56, "in_the_perfect_film": "O at 1.82, 1.83, 1.86 and 1.90 Å; nearest metal Zn at 3.17 Å", "moved_from_there_Å": 2.28, "spin_in_s,_p_and_d": {"r²SCAN": "0.139 0.070 0.008", "LAK": "0.152 0.078 0.007", "HSE06": "0.163 0.079 0.011"}, "isotropic_coupling_MHz": {"r²SCAN": 2794, "LAK": 3082, "HSE06": 3236}, "principal_values_MHz": {"r²SCAN": [2746, 2747, 2889], "LAK": [3025, 3026, 3196], "HSE06": [3180, 3182, 3345]}}, {"nucleus": "¹⁷O of atom 153", "neighbours_(and_how_many_O_each_metal_has)": "Ga at 1.86 Å (4 O), Ga at 1.91 Å (3 O), In at 2.13 Å (5 O)", "from_the_defect_Å": 2.89, "in_the_perfect_film": "Ga at 1.83 Å (4 O), Ga at 1.86 Å (4 O), In at 2.12 Å (6 O)", "moved_from_there_Å": 0.27, "spin_in_s,_p_and_d": {"r²SCAN": "0.007 0.052 0.000", "LAK": "0.007 0.056 0.000", "HSE06": "0.009 0.056 0.000"}, "isotropic_coupling_MHz": {"r²SCAN": -67, "LAK": -69, "HSE06": -77}, "principal_values_MHz": {"r²SCAN": [-56, -56, -89], "LAK": [-58, -59, -91], "HSE06": [-65, -65, -101]}}, {"nucleus": "¹⁷O of atom 121", "neighbours_(and_how_many_O_each_metal_has)": "Ga at 1.87 Å (4 O), Ga at 1.91 Å (3 O), In at 2.24 Å (6 O)", "from_the_defect_Å": 5.46, "in_the_perfect_film": "Ga at 1.83 Å (4 O), Zn at 1.96 Å (4 O), In at 2.11 Å (6 O)", "moved_from_there_Å": 0.54, "spin_in_s,_p_and_d": {"r²SCAN": "0.009 0.037 0.000", "LAK": "0.009 0.042 0.000", "HSE06": "0.010 0.041 0.000"}, "isotropic_coupling_MHz": {"r²SCAN": -84, "LAK": -85, "HSE06": -94}, "principal_values_MHz": {"r²SCAN": [-76, -77, -99], "LAK": [-77, -77, -101], "HSE06": [-85, -85, -111]}}, {"nucleus": "⁶⁷Zn of atom 62", "neighbours": "O at 1.99, 2.00, 2.04, 2.13 and 2.25 Å; nearest metal Ga at 2.66 Å", "from_the_defect_Å": 4.32, "in_the_perfect_film": "O at 1.99, 2.00, 2.11, 2.11 and 2.12 Å; nearest metal Ga at 2.97 Å", "moved_from_there_Å": 0.08, "spin_in_s,_p_and_d": {"r²SCAN": "0.014 0.014 0.016", "LAK": "0.015 0.015 0.014", "HSE06": "0.018 0.017 0.016"}, "isotropic_coupling_MHz": {"r²SCAN": 64.0, "LAK": 62.9, "HSE06": 76.8}, "principal_values_MHz": {"r²SCAN": [58.6, 60.4, 72.9], "LAK": [57.0, 58.8, 72.9], "HSE06": [70.9, 72.6, 87.0]}}, {"nucleus": "¹¹⁵In of atom 10", "neighbours": "O at 2.08, 2.10, 2.10, 2.20, 2.25 and 2.26 Å; nearest metal Ga at 2.99 Å", "from_the_defect_Å": 6.74, "in_the_perfect_film": "O at 2.08, 2.09, 2.11, 2.24, 2.26 and 2.28 Å; nearest metal Ga at 2.95 Å", "moved_from_there_Å": 0.05, "spin_in_s,_p_and_d": {"r²SCAN": "0.006 0.001 0.001", "LAK": "0.005 0.001 0.001", "HSE06": "0.006 0.002 0.001"}, "isotropic_coupling_MHz": {"r²SCAN": 173, "LAK": 146, "HSE06": 161}, "principal_values_MHz": {"r²SCAN": [171, 171, 176], "LAK": [144, 144, 150], "HSE06": [159, 159, 166]}}, {"nucleus": "¹¹⁵In of atom 15", "neighbours": "O at 2.08, 2.11, 2.13, 2.25, 2.31 and 2.35 Å; nearest metal Ga at 3.00 Å", "from_the_defect_Å": 6.2, "in_the_perfect_film": "O at 2.08, 2.08, 2.20, 2.24, 2.27 and 2.55 Å; nearest metal Ga at 3.03 Å", "moved_from_there_Å": 0.08, "spin_in_s,_p_and_d": {"r²SCAN": "0.004 0.001 0.000", "LAK": "0.003 0.000 0.000", "HSE06": "0.004 0.001 0.000"}, "isotropic_coupling_MHz": {"r²SCAN": 116, "LAK": 92, "HSE06": 101}, "principal_values_MHz": {"r²SCAN": [115, 116, 118], "LAK": [91, 91, 94], "HSE06": [100, 100, 103]}}], "ESR_pattern's_standard_deviation_mT": {"whole": {"r²SCAN": 117.0, "LAK": 125.9, "HSE06": 132.0}, "without_the_nucleus_that_adds_most": {"r²SCAN": 35.2, "LAK": 26.3, "HSE06": 26.8}}, "run_times": ["r²SCAN single point with spin, and hyperfine couplings, in VASP (174 atoms): 1,746 s on 16 vCPUs (Intel Xeon).", "LAK single point with spin, and hyperfine couplings, in VASP (174 atoms): 2,044 s on 16 vCPUs (Intel Xeon).", "HSE06 single point with spin, and hyperfine couplings, in VASP (174 atoms): 2,608 s on 32 vCPUs (Intel Xeon)."]}